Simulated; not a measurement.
{"formula": "YbMn2Ge2", "space_group": "I4/mmm", "property": "magnetic moments under pressure", "method": {"name": "r²SCAN, from cells of slightly less and more volume with the shape and atoms relaxed, at 0 K", "program": "dft", "known_error": "In our tests of r²SCAN on three strongly magnetic metals, the net moment's fall with pressure was within 12% of the measured one in two of them, but three times too small in YFe₂, and in 29 crystals whose d ln m/d ln V was 1 or more, another meta-GGA found no magnetic order in half, and typically differed by a factor of two in the rest."}, "notes": ["r²SCAN can give V, Cr or Mn moments that are too large, or that the real metal lacks, and may then make it far too soft. In one test, on ten metals in which a third or more of the atoms were of those elements and had at least 1 μB, three bulk moduli were 24 to 43% below the measured ones, and the rest within 18%.", "The values leave out spin–orbit coupling.", "The remaining notes are on the crystal's structure and ground state.", "r²SCAN binds trivalent Yb too weakly, by about 0.6 eV for each Yb atom beyond its usual error, and divalent YbCl₂ by 0.4, in our tests against measurement. It also puts Yb's filled 4f levels too high, which narrows the gap of a compound of divalent Yb or closes it.", "r²SCAN can give a metal moments that are too large, or that the real one lacks, and can choose the wrong order.", "r²SCAN's large moments on Mn made several metals' volumes over 5% too large in our tests."], "caution": "The crystal's structure or ground state is in some doubt; see the notes after the results.", "values": {"log_moment_slope_with_log_volume": 0.64, "hydrostatic_bulk_modulus_GPa": 70.7}, "structure": {"cell": {"a": 4.108, "c": 10.792}, "sites": [["Yb", "2a", 0, 0, 0], ["Mn", "4d", 0, 0.5, 0.25], ["Ge", "4e", 0, 0, 0.3841]], "relaxed_in": "r²SCAN", "starting_structure": "a calculated one from the Materials Project"}, "ground_state": {"method": "r²SCAN", "program": "dft", "energy_above_hull_meV_per_atom": 0, "magnetic_order": "antiferromagnetic"}, "notes_on_the_results": {"notes": ["With 2% less and more volume (steps of 0.02 in ln V), and the shape and atoms relaxed, in the same magnetic order, the pressure changes by +1.47 and −1.35 GPa, which is a bulk modulus of 70.7 GPa. Each 1% of volume changes a by 0.38% and c by 0.24%.", "The integral of the spin density's size, which is 1.64 μB per atom, changes by −1.31% when squeezed and by +1.25% when stretched, so d ln m/d ln V is 0.64.", "The remaining notes are on the crystal's structure and ground state.", "Spin–orbit coupling takes the ground state's density of states at the Fermi level from 0.48 to 1.15 per eV per atom. So large a change may come from a sharp peak, and is then unreliable."]}, "run_times": {"this_property": ["r²SCAN relaxation in a fixed cell, 5 runs (5 atoms, 972 k-points, spin-polarised): from 58 s (1 step) to 94 s (3 steps) on 16 vCPUs (AMD EPYC), summing to 6.2 min."]}}